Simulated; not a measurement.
{"formula": "Ta2O5", "space_group": "Cm", "property": "dielectric response", "method": {"name": "r²SCAN perturbation theory, at 0 K", "program": "dft", "known_error": "In our tests against measurements, in r²SCAN, electronic permittivities under 5, in transition metals' compounds, were typically 10% off (4 crystals), and static ones from 20 to 40 were 16% off (20, mostly measured at room temperature)."}, "notes": ["The indices and the reflectance, at normal incidence, hold well below the gap and above the vibrations, and the polarisability is by Clausius and Mossotti's relation. A single permittivity is a mean over directions, and the single index and the reflectance follow from the mean electronic permittivity. The principal indices are listed lowest first, and the birefringence is their spread.", "Tensors have x along a and y in the plane of a and b, and a Born tensor is that of the atom at its site's listed position, with a row for each direction of the field. An element's sites are numbered in the structure's order.", "The listed frequencies are harmonic, at Γ and transverse, with each degenerate set given once. Stability away from Γ wasn't calculated.", "The static permittivity is for a cell that keeps its shape, so it leaves out any part from a piezoelectric strain.", "The values leave out spin–orbit coupling.", "The remaining notes are on the crystal's structure and ground state.", "In a wide-gap oxide of Ti, V, Nb, Ta, Mo or W, the gap in r²SCAN is typically 0 to 15% below the measured edge of absorption, by our tests."], "caution": "Some of these results are doubtful; see the notes after them.", "values": {"static_permittivity": 28.7, "electronic_permittivity": 4.83, "ionic_permittivity": 23.8, "refractive_index": 2.2, "principal_refractive_indices": [2.104, 2.186, 2.301], "birefringence": 0.197, "reflectance_below_the_gap": 0.14, "electronic_polarisability_Å3_per_formula_unit": 12.0, "static_permittivity_tensor": [[26.0, 0, -5.2], [0, 30.6, 0], [-5.2, 0, 29.4]], "electronic_permittivity_tensor": [[4.78, 0, -0.43], [0, 4.78, 0], [-0.43, 0, 4.95]], "born_charges_e": [{"site": "Ta1", "mean": 7.13, "tensor": [[7.14, 0, -2.47], [0, 6.64, 0], [-1.34, 0, 7.6]]}, {"site": "Ta2", "mean": 7.39, "tensor": [[5.52, 0, -0.81], [0, 7.22, 0], [-1.32, 0, 9.43]]}, {"site": "Ta3", "mean": 5.5, "tensor": [[4.07, 0, -0.9], [0, 5.75, 0], [-1.55, 0, 6.66]]}, {"site": "Ta4", "mean": 6.97, "tensor": [[7.56, 0, -1.97], [0, 6.65, 0], [-1.77, 0, 6.7]]}, {"site": "Ta5", "mean": 6.64, "tensor": [[7.22, 0.16, 0.7], [0.03, 6.55, 0.4], [0.71, 0.01, 6.15]]}, {"site": "O1", "mean": -3.15, "tensor": [[-2.14, 0, 2.58], [0, -1.31, 0], [2.1, 0, -6.01]]}, {"site": "O2", "mean": -2.47, "tensor": [[-1.22, 0, -0.82], [0, -3.81, 0], [-0.77, 0, -2.37]]}, {"site": "O3", "mean": -2.89, "tensor": [[-1.75, 0, 2.13], [0, -1.19, 0], [1.87, 0, -5.74]]}, {"site": "O4", "mean": -2.35, "tensor": [[-2.94, 0, 1.73], [0, -0.99, 0], [2.06, 0, -3.13]]}, {"site": "O5", "mean": -2.4, "tensor": [[-3.13, 0, 0.08], [0, -3.09, 0], [-0.1, 0, -0.97]]}, {"site": "O6", "mean": -2.56, "tensor": [[-3.47, 0, 0.26], [0, -3.23, 0], [-0.06, 0, -0.98]]}, {"site": "O7", "mean": -2.8, "tensor": [[-2.94, 0, 2.14], [0, -1.26, 0], [2.47, 0, -4.19]]}, {"site": "O8", "mean": -2.7, "tensor": [[-4.04, -0.71, -0.03], [-0.75, -2.9, -0.3], [0.21, 0.19, -1.16]]}, {"site": "O9", "mean": -2.74, "tensor": [[-1.4, -0.51, -1.0], [-0.68, -2.57, -1.68], [-1.03, -1.55, -4.24]]}, {"site": "O10", "mean": -2.68, "tensor": [[-3.73, 1.0, 0.14], [1.01, -3.19, 0.29], [0.19, -0.04, -1.13]]}, {"site": "O11", "mean": -2.7, "tensor": [[-1.4, -0.15, -0.79], [-0.16, -3.59, -0.29], [-0.88, -0.44, -3.12]]}], "infrared_active_frequencies_cm-1": [70, 76, 87, 89, 99, 111, 127, 138, 147, 150, 167, 193, 196, 199, 205, 226, 230, 234, 249, 266, 268, 273, 290, 297, 311, 330, 341, 342, 357, 360, 380, 381, 396, 407, 408, 443, 443, 447, 459, 470, 473, 503, 516, 517, 540, 565, 579, 589, 621, 636, 643, 665, 733, 749, 756, 759, 839, 868, 875, 951], "permittivity_that_each_adds": [0.52, 0.16, 2.2, 0.09, 0.94, 0.36, 0.8, 0.96, 0.66, 0.58, 2.85, 0.32, 1.31, 0.35, 0.67, 0.72, 0.93, 0.03, 0.03, 0.61, 0.01, 0.62, 1.31, 0.03, 0.06, 0.21, 0.32, 1.74, 0.01, 0.03, 0.0, 0.09, 0.19, 0.16, 0.13, 0.3, 0.32, 0.43, 0.06, 0.0, 0.06, 0.53, 0.36, 0.34, 0.4, 0.0, 0.27, 0.0, 0.41, 0.13, 0.06, 0.05, 0.0, 0.01, 0.0, 0.02, 0.07, 0.03, 0.01, 0.0], "other_optical_frequencies_cm-1": [], "highest_polar_longitudinal_frequency_cm-1": 954}, "measured": ["Measured on Ta2O5 (phase not stated): electronic permittivity 4.84 (from refractive index squared).", "Measured on Ta2O5 (phase not stated): electronic permittivity 4.84 (refractive index squared).", "Measured on Ta2O5 (phase not stated): refractive index 2.28 (at 400 nm).", "Measured on Ta2O5 (phase not stated): refractive index 2.24 (single crystal, at 514.5 nm).", "Measured on Ta2O5 (amorphous): static permittivity 23.", "Measured on Ta2O5 (phase not stated): static permittivity 25 (298 K, approximate)."], "structure": {"cell": {"a": 12.646, "b": 6.989, "c": 7.149, "beta": 121.84}, "sites": [["Ta", "2a", 0, 0, 0], ["Ta", "2a", 0.0483, 0, 0.5536], ["Ta", "2a", 0.4796, 0, 0.4523], ["Ta", "2a", 0.5438, 0, 0.0457], ["Ta", "4b", 0.2739, 0.2641, 0.0405], ["O", "2a", 0.0739, 0, 0.3191], ["O", "2a", 0.3158, 0, 0.161], ["O", "2a", 0.5091, 0, 0.7393], ["O", "2a", 0.5946, 0, 0.3662], ["O", "2a", 0.7285, 0, 0.1449], ["O", "2a", 0.8262, 0, 0.9457], ["O", "2a", 0.9562, 0, 0.7042], ["O", "4b", 0.1249, 0.208, 0.0603], ["O", "4b", 0.165, 0.1949, 0.737], ["O", "4b", 0.4238, 0.2005, 0.9943], ["O", "4b", 0.4255, 0.269, 0.3751]], "relaxed_in": "r²SCAN", "starting_structure": "a calculated one from the Materials Project"}, "ground_state": {"method": "r²SCAN", "program": "dft", "energy_above_hull_meV_per_atom": 56, "magnetic_order": "none"}, "notes_on_the_results": {"notes": ["The k-mesh may be coarse for the vibrations. It wasn't refined further, since a small error in their forces would change the static permittivity by under 4%.", "Of the 23.8 that the ions add to the mean permittivity, 2.85 comes from the vibration at 167 cm⁻¹ (kinetic energy 59% O and 41% Ta) and 2.20 from that at 87 cm⁻¹ (83% Ta and 17% O). The lowest vibration that adds 0.1 or more is at 70 cm⁻¹ (93% Ta), and adds 0.52. The polar vibrations' mean frequency, weighted by what each adds and taken over inverse squares, is 155 cm⁻¹.", "The lowest optical vibration's kinetic energy is 93% Ta, and the highest one's 100% O.", "The remaining notes are on the crystal's structure and ground state.", "The crystal lies 56 meV per atom above another structure of this formula, one built by analogy with a form of Nb₂O₅, in space group C2/c.", "Another structure of this formula, one from the Materials Project in space group C2/m, lies 42 meV per atom below the crystal."]}, "run_times": {"this_property": ["r²SCAN DFPT Γ-point phonons, permittivity and Born charges with their ground state (21 atoms, 48 k-points, further k-points of its own for the field's response): 69 s on 16 vCPUs (AMD EPYC)."]}}